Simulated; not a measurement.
{"material": "Sc₃Si₅ on 6H-SiC(0001)", "family": "contacts to silicon carbide", "design": {"semiconductor": "6H-SiC", "face": "(0001)", "contact": "Sc3Si5"}, "name": "Sc₃Si₅ on 6H-SiC(0001)", "semiconductor": "6H-SiC", "semiconductor_face": "(0001)", "contact": "Sc3Si5", "contact_structure": "AlB₂ type with ordered vacancies", "contact_space_group": "P-62m", "spin": "none, so any magnetic order is left out", "terminating_element": null, "segregated_element": null, "method": "Periodic cells of alternating semiconductor and contact, each with two interfaces and its own orientation of the contact, which takes the strain. The learned potential PET-MAD chose each cell's endings and arrangement. Our DFT code then relaxed all but the semiconductor's middle in r²SCAN (PAW, 480 eV). A barrier joins r²SCAN's Fermi level to the bulk's HSE06 band edges through the electrostatic potential in that middle, with spin–orbit coupling in the valence edge. It is the named face's, and the interface energy is the mean of that face's and the opposite one's. The interface energy is against the bulk semiconductor and the strained contact, whose strain energy is the learned potential's, at the chemical potentials given, which are in the middle of any range that is left free, and against the pure element for any added atoms. That with no reservoir has each cell at the potentials that favour it least, of those that the two crystals allow. A relaxation has settled once its forces are under 0.12 eV/Å and the next step promises under 0.03 eV, or once they are under 0.35 eV/Å and two steps have gained under 0.03 eV.", "check_against_measurements": {"summary": "This method failed its comparison with measurements on such contacts. Against 8 published barriers of cleanly laid or reacted contacts on bare 6H-SiC, it was 0.39 eV off (root mean square), and 0.18 eV too high on average. Seven more, on oxygen-covered 3C-SiC, were 0.71 eV too low. Over all 15, the difference between two contacts was 0.51 eV off, which is worse than the 0.41 eV of predicting none, and had the right sign in only 12 of 23 pairs that differ by 0.2 eV or more. Most compounds, and interface energies, are unchecked. The calculated gaps are 0.11 to 0.14 eV under the measured ones in Hara's thesis (Kyoto University). So these values are this method's, and aren't known to be a real contact's.", "properties": {}}, "notes": ["with one cell, the barrier is that of the arrangement found, and another search could give a different one", "on this polar face the barrier is rough, as the potential's slope in the semiconductor's middle is followed in a straight line to the face", "every interface is clean and at 0 K; the search lets the outer 3 to 4 Å of each crystal mix, which for a reactive metal can take up most or all of the contact, as that may be only 11 Å thick", "the search is short and can miss the lowest arrangement, and the barriers have no image lowering or band bending", "the k-mesh is shifted to leave out the zone's centre, so states at a band's very edge aren't sampled; a negative barrier means that the Fermi level lies in the band, and its size is rough", "VASP supplied the band edges' small steps from the k-mesh to the true extrema, and the spin–orbit shift", "the search could add or remove outer atoms, so the element that meets the contact needn't be the one that usually ends this face"], "electron_barrier_eV": 0.97, "hole_barrier_eV": 1.93, "hse06_band_gap_eV": 2.91, "interface_energy_J_per_m2": 1.34, "interface_energy_with_no_reservoir_J_per_m2": 1.57, "values_are": "means over the cells", "cells_without_a_result": 0, "barrier_standard_error_eV": 0.27, "barrier_standard_error_is": "from the 0.27 eV by which such a contact's cells usually scatter", "chemical_potentials_against_the_elements_eV": {"Si": -0.36, "C": -0.36, "Sc": -1.12}, "cells": [{"contact_face": "(0001)", "contact_strains_percent": [-2.3, -2.3], "area_angstrom2": 32.8, "formula": "C36Sc13Si55", "electron_barrier_eV": 0.97, "hole_barrier_eV": 1.93, "interface_energy_J_per_m2": 1.34, "rough_electron_barrier_at_the_opposite_face_eV": 0.46, "k_mesh": [6, 6, 1], "largest_force_eV_per_angstrom": 0.061, "relaxation_settled": true, "thickest_mixed_layer_angstrom": 0.0, "contact_atoms": 32, "contact_atoms_over_3.6_angstrom_from_the_semiconductors": 24, "structure_from_the_learned_potential": {"lattice_angstrom": [[6.153, 0.0, 0.0], [-3.077, 5.329, 0.0], [0.007, -0.001, 38.786]], "species": ["Si", "Si", "Si", "Si", "Si", "Sc", "Sc", "Sc", "Sc", "C", "C", "C", "C", "Si", "Si", "Si", "Si", "C", "C", "C", "C", "Si", "Si", "Si", "Si", "C", "C", "C", "C", "Si", "Si", "Si", "Si", "C", "C", "C", "C", "Si", "Si", "Si", "Si", "C", "C", "C", "C", "Si", "Si", "Si", "Si", "C", "C", "C", "C", "Si", "Si", "Si", "Si", "C", "C", "C", "C", "Si", "Si", "Si", "Si", "C", "C", "C", "C", "Si", "Si", "Si", "Si", "C", "C", "C", "C", "Si", "Si", "Si", "Si", "Si", "Si", "Si", "Si", "Sc", "Sc", "Sc", "Si", "Si", "Si", "Si", "Si", "Sc", "Sc", "Sc", "Si", "Si", "Si", "Si", "Si", "Sc", "Sc", "Sc"], "cartesian_positions_angstrom": [[1.542, 0.884, -14.242], [1.54, 4.438, -14.219], [3.148, 2.655, -14.22], [-0.794, 1.39, -14.215], [-0.809, 3.934, -14.218], [1.4, 2.656, -12.144], [3.142, 0.118, -12.141], [-3.001, 5.208, -12.14], [-1.538, 2.66, -11.9], [1.539, 0.888, -10.43], [4.622, 0.876, -10.415], [3.064, 3.551, -10.416], [0.007, 3.563, -10.416], [1.539, 4.44, -9.741], [-1.532, 4.455, -9.736], [0.011, 1.763, -9.735], [3.06, 1.772, -9.735], [-1.541, 4.441, -7.868], [0.001, 1.776, -7.868], [1.537, 4.44, -7.868], [3.075, 1.774, -7.868], [-1.539, 2.664, -7.23], [0.0, 5.327, -7.226], [6.15, -0.001, -7.226], [1.538, 2.666, -7.225], [-0.001, -0.0, -5.345], [4.614, 2.664, -5.348], [3.075, -0.0, -5.345], [1.537, 2.664, -5.345], [1.538, 4.441, -4.712], [3.076, 1.776, -4.712], [-1.539, 4.44, -4.712], [-0.001, 1.776, -4.712], [1.538, 4.441, -2.831], [3.077, 1.776, -2.831], [-1.538, 4.441, -2.831], [0.0, 1.776, -2.831], [0.0, 3.553, -2.204], [1.538, 0.888, -2.204], [3.077, 3.553, -2.204], [4.615, 0.888, -2.204], [0.0, 3.553, -0.317], [1.538, 0.888, -0.317], [3.077, 3.553, -0.317], [4.615, 0.888, -0.317], [0.0, 0.0, 0.314], [4.615, 2.664, 0.314], [3.077, 0.0, 0.314], [1.538, 2.664, 0.314], [0.0, 0.0, 2.206], [4.615, 2.664, 2.206], [3.077, 0.0, 2.206], [1.538, 2.664, 2.206], [0.0, 3.553, 2.831], [1.538, 0.888, 2.831], [3.077, 3.553, 2.831], [4.615, 0.888, 2.831], [0.002, 3.552, 4.722], [1.538, 0.889, 4.718], [3.078, 3.556, 4.722], [4.612, 0.888, 4.722], [1.538, 4.441, 5.351], [3.073, 1.78, 5.344], [-1.534, 4.443, 5.344], [-0.001, 1.773, 5.344], [3.067, 1.789, 7.233], [-0.005, 1.764, 7.234], [-1.524, 4.445, 7.234], [1.538, 4.442, 7.252], [4.615, 2.666, 7.85], [1.518, 2.659, 7.869], [-3.061, 5.317, 7.869], [3.081, 0.023, 7.869], [4.614, 2.667, 9.731], [-3.038, 5.286, 9.78], [1.477, 2.655, 9.781], [3.094, 0.061, 9.781], [1.538, 4.444, 10.353], [-0.058, 1.721, 10.408], [-1.461, 4.422, 10.408], [3.054, 1.859, 10.411], [1.543, 4.433, 12.669], [-0.985, 4.073, 12.749], [-0.584, 1.47, 12.75], [3.127, 2.438, 12.753], [0.806, 2.68, 14.721], [3.435, 4.678, 14.721], [3.468, 0.626, 14.722], [-0.773, 1.347, 16.641], [1.547, 4.435, 16.719], [3.109, 2.66, 16.642], [1.544, 0.886, 16.688], [-0.773, 3.976, 16.642], [3.535, 0.782, 18.644], [0.638, 2.66, 18.645], [-2.613, 4.542, 18.645], [-0.767, 1.34, 20.633], [1.549, 4.435, 20.583], [3.103, 2.662, 20.634], [1.547, 0.887, 20.584], [-0.766, 3.984, 20.636], [3.498, 0.705, 22.565], [0.729, 2.664, 22.568], [-2.661, 4.619, 22.567]]}, "structure_relaxed_in_r2scan": {"lattice_angstrom": [[6.153, 0.0, 0.0], [-3.077, 5.329, 0.0], [-0.002, -0.017, 38.827]], "species": ["Si", "Si", "Si", "Si", "Si", "Sc", "Sc", "Sc", "Sc", "C", "C", "C", "C", "Si", "Si", "Si", "Si", "C", "C", "C", "C", "Si", "Si", "Si", "Si", "C", "C", "C", "C", "Si", "Si", "Si", "Si", "C", "C", "C", "C", "Si", "Si", "Si", "Si", "C", "C", "C", "C", "Si", "Si", "Si", "Si", "C", "C", "C", "C", "Si", "Si", "Si", "Si", "C", "C", "C", "C", "Si", "Si", "Si", "Si", "C", "C", "C", "C", "Si", "Si", "Si", "Si", "C", "C", "C", "C", "Si", "Si", "Si", "Si", "Si", "Si", "Si", "Si", "Sc", "Sc", "Sc", "Si", "Si", "Si", "Si", "Si", "Sc", "Sc", "Sc", "Si", "Si", "Si", "Si", "Si", "Sc", "Sc", "Sc"], "cartesian_positions_angstrom": [[1.545, 0.896, -14.262], [1.537, 4.45, -14.228], [3.149, 2.661, -14.236], [-0.786, 1.407, -14.239], [-0.817, 3.948, -14.236], [1.407, 2.651, -12.147], [3.126, 0.114, -12.14], [-2.994, 5.219, -12.151], [-1.539, 2.657, -11.897], [1.536, 0.887, -10.43], [4.618, 0.876, -10.401], [3.062, 3.552, -10.401], [0.004, 3.562, -10.402], [1.538, 4.439, -9.749], [-1.538, 4.456, -9.753], [0.012, 1.763, -9.752], [3.058, 1.77, -9.752], [-1.54, 4.441, -7.87], [0.001, 1.774, -7.87], [1.537, 4.439, -7.864], [3.074, 1.774, -7.87], [-1.539, 2.663, -7.24], [0.0, 5.326, -7.234], [6.15, -0.002, -7.234], [1.537, 2.665, -7.234], [-0.0, -0.0, -5.345], [4.614, 2.664, -5.348], [3.076, -0.001, -5.345], [1.538, 2.663, -5.345], [1.538, 4.44, -4.715], [3.076, 1.776, -4.716], [-1.539, 4.44, -4.716], [-0.0, 1.776, -4.716], [1.538, 4.441, -2.831], [3.077, 1.776, -2.831], [-1.538, 4.441, -2.831], [0.0, 1.776, -2.831], [0.0, 3.553, -2.204], [1.538, 0.888, -2.204], [3.077, 3.553, -2.204], [4.615, 0.888, -2.204], [0.0, 3.553, -0.317], [1.538, 0.888, -0.317], [3.077, 3.553, -0.317], [4.615, 0.888, -0.317], [0.0, 0.0, 0.314], [4.615, 2.664, 0.314], [3.077, 0.0, 0.314], [1.538, 2.664, 0.314], [0.0, 0.0, 2.206], [4.615, 2.664, 2.206], [3.077, 0.0, 2.206], [1.538, 2.664, 2.206], [0.0, 3.553, 2.831], [1.538, 0.888, 2.831], [3.077, 3.553, 2.831], [4.615, 0.888, 2.831], [0.003, 3.55, 4.719], [1.54, 0.888, 4.715], [3.079, 3.556, 4.719], [4.613, 0.888, 4.719], [1.54, 4.441, 5.35], [3.075, 1.78, 5.344], [-1.532, 4.442, 5.344], [0.001, 1.772, 5.344], [3.071, 1.788, 7.23], [-0.002, 1.764, 7.23], [-1.522, 4.444, 7.23], [1.541, 4.441, 7.244], [4.618, 2.665, 7.854], [1.521, 2.659, 7.87], [-3.059, 5.314, 7.869], [3.085, 0.022, 7.87], [4.62, 2.666, 9.73], [-3.038, 5.285, 9.772], [1.486, 2.657, 9.774], [3.102, 0.056, 9.774], [1.541, 4.442, 10.358], [-0.049, 1.722, 10.408], [-1.46, 4.425, 10.407], [3.061, 1.854, 10.412], [1.539, 4.44, 12.68], [-0.998, 4.109, 12.75], [-0.567, 1.455, 12.752], [3.129, 2.447, 12.756], [0.789, 2.674, 14.727], [3.442, 4.67, 14.723], [3.449, 0.639, 14.721], [-0.787, 1.346, 16.667], [1.54, 4.437, 16.688], [3.101, 2.662, 16.675], [1.538, 0.888, 16.651], [-0.775, 3.979, 16.677], [3.491, 0.713, 18.632], [0.705, 2.66, 18.63], [-2.658, 4.605, 18.632], [-0.774, 1.342, 20.627], [1.539, 4.436, 20.603], [3.098, 2.661, 20.628], [1.542, 0.882, 20.602], [-0.774, 3.979, 20.632], [3.475, 0.671, 22.588], [0.758, 2.663, 22.596], [-2.687, 4.644, 22.598]]}}], "notes_on_the_results": {"notes": ["the search could add or remove atoms at the chemical potentials given, as if from a reservoir, and the interface energy includes what that gained; had the two crystals been their only source, with pure elements left over, the same cells would give 1.57 J/m², or less if those elements reacted in turn"]}, "run_times": ["structure search with the learned potential PET-MAD (104 atoms): 479 s on 16 vCPUs (AMD EPYC).", "r²SCAN relaxation in our DFT code (104 atoms): 171 s on 16 vCPUs (Intel Xeon).", "r²SCAN single point in our DFT code (104 atoms): 142 s on 16 vCPUs (AMD EPYC)."]}